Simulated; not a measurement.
{"material": "amorphous Sb₅₅S₁₇Te₁₇Se₁₁", "family": "selector and phase-change alloys", "design": {"base": "Sb", "second": "Se", "second_percent": 11, "third": "Te", "third_percent": 17, "fourth": "S", "fourth_percent": 17}, "nominal_atomic_percent": {"S": 17.0, "Sb": 55.0, "Se": 11.0, "Te": 17.0}, "method": "One cell of this glass, which learned potentials quenched from the melt and DFT then relaxed. One cell's values scatter about the glass's. The melts were cooled under a load, which was chosen to bring six trial glasses near their measured densities. So fast a quench leaves more disorder than a real glass has, and the composition may really crystallise or unmix. VASP then calculated the cells in r²SCAN+rVV10 at one k-point, without spin. A cell counts as relaxed if no force is over 0.15 eV/Å. A learned potential proposes how the ions follow a strain or a field, and directions in which it slides are pinned. That can leave one cell's modulus a fifth too high. The moduli are Voigt's averages, an upper bound. Neighbours are counted within 0.4 Å of the sum of their covalent radii but not across four-membered rings, and their means are over the atoms. The mean bond length averages each kind of bond's median. The formation energy is from the elements' crystals and molecules, whose runs had their own cutoff and k-meshes, with no correction. The electrons' responses are plain r²SCAN's. The spectrum is of independent electrons on a finer mesh, with the empty bands raised by HSE06's shift. Tauc's line is fitted where α is 100,000 to 400,000 per cm. The index is at 1550 nm, from that spectrum alone. The index leaves out the defects' absorption, below the Tauc gap or under 0.25 eV in r²SCAN. A nearly gapless cell's index can be a fifth from the others'.", "check_against_measurements": {"summary": "Against measurements on chalcogenide films and glasses, this method's mean error, and its root-mean-square error in a change, were: density 3% low and 4% (32 cases, and 1 with no value); Young's modulus 14% low and 20% (32 cases); index 7% high and 11% (18 cases); dielectric constant κ 4% high and 24% (8 cases, and 2 with no value); Tauc gap 22% low and 29% (27 cases). Over amorphous materials of all sorts, they were 1% high and 2% for 50 bond lengths, and 1% high and 13% for 53 coordination numbers. Between like materials the Tauc gap did no better than predicting no change. There were too few cases to judge dielectric constant κ. No formation energy or thermal conductivity was compared.", "properties": {"density": {"bar": "met", "least_change_taken_as_resolved": "10%"}, "Young's modulus": {"bar": "missed, with an error in a change of 20%, against a bar of 13% and 44% for predicting no change", "least_change_taken_as_resolved": "22%"}, "refractive index": {"bar": "missed, with an error in a change of 11%, against a bar of 3.5% and 22% for predicting no change", "least_change_taken_as_resolved": "13%"}, "mean bond length": {"bar": "missed, with an error in a change of 2.7% among films, against a bar of 2% and 22% for predicting no change", "least_change_taken_as_resolved": "4%"}, "mean coordination number": {"bar": "missed, with an error in a change of 13% (15% among films), against a bar of 10% and 69% for predicting no change", "least_change_taken_as_resolved": "17%"}}, "failed": {"Tauc gap, between like materials": "an error in a change of 29%, against a bar of 9% and 24% for predicting no change"}}, "atoms_in_the_cell": {"S": 17, "Sb": 56, "Se": 11, "Te": 17}, "density_g_per_cm3": 5.469, "youngs_modulus_gpa": 24.097, "mean_coordination": 2.772, "mean_bond_length_angstrom": 2.761, "formation_energy_ev_per_atom": -0.048, "refractive_index": 4.704, "tauc_gap_ev": 0.635, "bulk_modulus_gpa": 17.793, "shear_modulus_gpa": 9.455, "electronic_dielectric_constant": 17.883, "hse06_gap_between_levels_at_gamma_ev": 0.859, "failures": [], "structure_from_the_learned_potential": {"cubic_cell_side_angstrom": 14.493, "positions_angstrom": {"S": [[12.559, 11.721, 5.644], [9.5, 10.904, 3.833], [3.198, 7.955, 12.355], [1.254, 6.132, 3.982], [0.813, 12.665, 7.818], [1.978, 9.066, 2.061], [10.634, 7.559, 10.237], [4.863, 11.318, 12.568], [10.407, 4.345, 12.125], [5.02, 13.977, 1.872], [0.803, 1.964, 8.001], [14.488, 1.614, 0.578], [9.521, 5.986, 6.798], [12.978, 3.847, 2.898], [1.619, 10.925, 13.492], [1.358, 9.505, 9.77], [8.911, 14.373, 2.729]], "Sb": [[13.752, 9.414, 11.069], [12.689, 6.822, 8.949], [14.119, 13.617, 5.277], [7.526, 0.211, 9.293], [4.207, 10.682, 8.139], [4.757, 7.855, 8.644], [10.975, 0.755, 10.125], [2.446, 4.499, 2.519], [10.087, 5.26, 2.703], [10.786, 1.287, 3.875], [9.278, 14.045, 12.258], [6.795, 9.926, 13.243], [0.376, 2.346, 2.864], [10.174, 7.56, 5.093], [7.993, 13.339, 4.931], [6.524, 10.417, 6.496], [13.731, 12.758, 14.071], [2.437, 12.069, 6.003], [12.446, 4.315, 13.558], [7.47, 9.873, 2.581], [13.647, 6.945, 2.95], [3.035, 4.212, 10.973], [4.286, 2.695, 8.308], [0.835, 3.686, 6.152], [7.425, 3.699, 10.916], [5.2, 0.027, 7.533], [0.043, 3.644, 9.835], [8.254, 6.039, 0.711], [3.013, 14.175, 10.46], [5.156, 0.478, 14.06], [5.329, 12.325, 10.392], [3.205, 7.061, 6.298], [14.388, 9.822, 3.144], [8.801, 7.864, 8.605], [5.615, 5.699, 1.842], [6.564, 2.95, 2.354], [7.915, 10.454, 10.163], [8.557, 12.266, 8.034], [2.371, 7.241, 10.132], [11.569, 12.464, 9.497], [3.022, 11.068, 1.065], [8.707, 2.02, 7.325], [9.753, 6.639, 12.733], [4.053, 5.781, 13.181], [10.329, 12.336, 1.948], [0.395, 8.814, 13.669], [10.136, 11.324, 11.725], [13.68, 10.721, 7.575], [10.954, 2.951, 1.246], [1.657, 2.586, 13.433], [2.784, 0.3, 2.542], [12.824, 0.98, 7.2], [4.88, 2.045, 11.042], [12.39, 3.621, 5.917], [6.465, 6.414, 4.495], [6.622, 1.331, 5.439]], "Se": [[1.335, 12.618, 2.525], [13.796, 6.267, 11.22], [12.702, 6.982, 5.375], [4.806, 8.469, 4.662], [4.05, 2.757, 0.23], [8.417, 3.763, 4.087], [9.112, 8.57, 0.975], [0.919, 5.65, 7.814], [11.849, 6.689, 14.489], [12.568, 14.052, 3.033], [10.412, 14.485, 6.251]], "Te": [[12.623, 10.253, 0.359], [2.872, 0.658, 5.315], [7.641, 12.017, 0.588], [4.509, 4.532, 5.4], [11.286, 14.392, 14.204], [5.137, 8.752, 0.718], [1.283, 5.326, 0.069], [13.342, 1.518, 11.561], [5.548, 11.958, 4.303], [6.693, 4.195, 8.222], [8.113, 2.835, 14.489], [11.841, 4.093, 8.718], [2.545, 14.102, 13.222], [10.368, 9.648, 7.089], [13.995, 12.37, 11.217], [6.711, 6.318, 11.622], [1.165, 9.405, 5.828]]}}, "structure_relaxed_by_dft": {"cubic_cell_side_angstrom": 14.671, "positions_angstrom": {"S": [[12.781, 11.931, 5.451], [9.482, 11.11, 3.827], [3.196, 8.085, 12.551], [1.241, 5.962, 4.165], [0.777, 12.96, 7.439], [2.205, 8.924, 2.13], [10.656, 7.672, 10.32], [4.931, 11.496, 12.513], [10.518, 4.535, 12.434], [5.038, 14.208, 1.854], [0.506, 1.946, 8.116], [14.669, 1.72, 0.407], [9.741, 6.172, 6.848], [13.121, 3.676, 3.061], [1.638, 11.07, 13.899], [1.459, 9.8, 10.009], [8.899, 14.556, 2.769]], "Sb": [[13.981, 9.766, 11.223], [12.786, 6.999, 9.205], [14.176, 13.988, 5.204], [7.634, 0.326, 9.445], [4.161, 10.52, 8.22], [4.751, 7.737, 8.887], [11.009, 0.754, 10.197], [2.442, 4.417, 2.619], [10.321, 5.387, 2.696], [10.76, 1.254, 3.868], [9.493, 13.986, 12.323], [6.918, 10.217, 13.184], [0.38, 2.219, 2.749], [10.427, 7.734, 5.149], [8.084, 13.525, 5.11], [6.322, 10.15, 6.305], [13.836, 12.944, 14.285], [2.715, 12.228, 5.807], [12.579, 4.56, 13.867], [7.533, 10.081, 2.498], [13.886, 6.864, 3.048], [3.374, 4.435, 11.151], [3.948, 1.819, 9.164], [0.693, 3.666, 6.243], [7.832, 3.963, 10.808], [5.366, 14.494, 7.657], [14.568, 3.635, 10.024], [8.363, 6.149, 0.791], [2.84, 14.031, 10.299], [5.217, 0.581, 14.138], [5.368, 12.389, 10.232], [3.229, 6.893, 6.525], [0.119, 9.683, 3.217], [8.908, 8.044, 8.588], [5.781, 5.788, 2.058], [6.763, 3.048, 2.509], [8.132, 10.663, 10.165], [8.806, 12.637, 8.168], [2.275, 7.437, 10.347], [11.587, 12.732, 9.224], [3.223, 10.94, 1.171], [8.593, 2.242, 7.448], [9.783, 6.821, 12.929], [4.092, 5.957, 13.435], [10.369, 12.534, 1.971], [0.23, 9.066, 13.911], [10.52, 11.399, 11.577], [13.919, 10.976, 7.388], [11.132, 2.989, 1.311], [1.791, 2.734, 13.536], [2.807, 0.106, 2.622], [12.821, 1.021, 7.23], [5.43, 2.492, 11.529], [12.437, 3.706, 6.021], [6.664, 6.281, 4.767], [6.594, 1.342, 5.563]], "Se": [[1.637, 12.466, 3.207], [13.879, 6.328, 11.446], [12.981, 7.314, 5.47], [4.941, 8.445, 4.805], [4.008, 2.768, 0.338], [8.611, 3.93, 4.214], [9.194, 8.708, 1.029], [1.045, 5.567, 7.949], [11.905, 6.797, 0.311], [12.6, 14.304, 2.939], [10.465, 14.541, 6.17]], "Te": [[12.59, 10.487, 0.262], [2.933, 0.585, 5.436], [7.686, 12.216, 0.502], [4.596, 4.483, 5.597], [11.346, 14.499, 14.387], [5.287, 8.928, 0.489], [1.413, 5.438, 0.174], [13.248, 1.633, 11.726], [5.557, 12.077, 4.355], [6.747, 4.302, 8.262], [8.238, 2.962, 0.109], [11.991, 4.264, 8.822], [2.668, 14.434, 13.09], [10.452, 9.857, 7.115], [14.061, 12.62, 11.452], [7.03, 6.515, 11.68], [1.27, 9.479, 5.862]]}}, "run_times": ["melt and quench on a learned NEP in LAMMPS, and an anneal on PET-MAD-S 1.6, 6 runs (99 to 101 atoms): 1,184 to 1,487 s each on 4 vCPUs (AMD EPYC).", "r²SCAN+rVV10 relaxation in VASP, 5 runs (99 to 101 atoms): 698 to 1,255 s each on 16 vCPUs (AMD EPYC, Intel Xeon).", "r²SCAN response to a field in VASP, with no result, 2 runs: 89 to 139 s each on 16 vCPUs (AMD EPYC, Intel Xeon).", "r²SCAN+rVV10 elastic constants in VASP, 5 runs (99 to 101 atoms): 1,057 to 2,829 s each on 16 vCPUs (AMD EPYC).", "HSE06 levels in VASP, 3 runs (99 to 101 atoms): 249 to 310 s each on 16 vCPUs (AMD EPYC).", "r²SCAN optical spectrum in VASP, 3 runs (99 to 101 atoms): 528 to 1,248 s each on 16 vCPUs (AMD EPYC).", "r²SCAN response to a field in VASP (101 atoms): 4,306 s on 16 vCPUs (AMD EPYC).", "r²SCAN+rVV10 force constants in VASP (101 atoms): 1,021 s on 16 vCPUs (AMD EPYC)."]}